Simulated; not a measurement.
{"formula": "KTlIn2Br4", "space_group": "P2/m", "property": "orbital make-up of the electronic states", "method": {"name": "r²SCAN+rVV10, with Löwdin's projections of the states", "program": "our DFT code", "known_error": "In our tests on 61 crystals, our DFT code and VASP agreed within 0.05 eV on a centre and 1 point on a share nine times in ten, but another choice of orbitals often changes a share by 10 to 60% of itself, and typically moves a centre by 0.1 eV, or by 0.3 for an early metal's d and 0.7 for a metal's p."}, "notes": ["Our DFT code projects the states on free atoms' orbitals, made orthogonal by Löwdin's method, and our own script averages over energy, so counts and shares are approximate.", "A shell's centre is the mean energy of the middle 80% of its filled states, over all its element's atoms, and its marks are the means around their 10% and 90% points. Its count includes its share of the bonds, so a formally empty shell has one too.", "Energies are from the valence-band top, and states are counted down to −17 eV. A shell may have gaps between its marks, so its centre is a mean and needn't be a level. Weight in a distant band can pull a mark far out, and the centre too.", "The shares of the highest filled and the lowest empty state are means over any states that are degenerate with them. Those within 0.3 eV can differ, since a flatter band nearby can outweigh that state.", "The rest of the states lies in shells that aren't named, such as most elements' outer s, or in no orbital, as between the atoms. Most metals' empty p shells aren't projected on, so their neighbours' counts and shares take in part of that weight.", "These states are calculated without spin–orbit coupling, which would split Br 4p, In 5p and Tl 6p.", "The remaining notes are on the crystal's structure and ground state.", "Without spin–orbit coupling, the gap in r²SCAN+rVV10 of a halide of Tl or Pb is typically about 10% too narrow.", "With spin–orbit coupling a gap in r²SCAN+rVV10 is usually too narrow, so it needn't be nearer the real one than the gap without."], "structure": {"cell": {"a": 8.059, "b": 4.629, "c": 8.055, "beta": 109.26}, "sites": [["K", "1a", 0, 0, 0], ["Tl", "1f", 0, 0.5, 0.5], ["In", "1e", 0.5, 0.5, 0], ["In", "1g", 0.5, 0, 0.5], ["Br", "2m", 0.2492, 0, 0.7541], ["Br", "2n", 0.2468, 0.5, 0.245]], "relaxed_in": "r²SCAN+rVV10", "starting_structure": "a calculated one from the Alexandria database"}, "values": {"filled_shells": {"K 3p": {"electrons_per_atom": 6.0, "centre_eV": -13.49, "lower_mark_eV": -13.6, "upper_mark_eV": -13.4}, "Tl 6s": {"electrons_per_atom": 1.9, "centre_eV": -4.55, "lower_mark_eV": -5.6, "upper_mark_eV": -1.4}, "Tl 6p": {"electrons_per_atom": 0.8, "centre_eV": null, "lower_mark_eV": null, "upper_mark_eV": -1.4}, "In 5s": {"electrons_per_atom": 1.9, "centre_eV": -2.84, "lower_mark_eV": -4.7, "upper_mark_eV": -0.6}, "In 5p": {"electrons_per_atom": 0.8, "centre_eV": null, "lower_mark_eV": null, "upper_mark_eV": -2.4}, "Br 4p": {"electrons_per_atom": 5.4, "centre_eV": -2.77, "lower_mark_eV": -4.2, "upper_mark_eV": -1.5}}, "shares_within_0.3_eV_of_the_valence_band_top_percent": {"Br 4p": 50, "In 5s": 34, "Tl 6s": 12, "Tl 6p": 2, "In 5p": 1, "the rest": 1}, "shares_within_0.3_eV_of_the_conduction_band_bottom_percent": {"In 5p": 47, "Tl 6p": 35, "Br 4p": 3, "In 5s": 1, "the rest": 14}, "shares_of_the_highest_filled_state_percent": {"Br 4p": 52, "In 5s": 34, "Tl 6s": 13, "the rest": 1}, "shares_of_the_lowest_empty_state_percent": {"In 5p": 47, "Tl 6p": 37, "Br 4p": 1, "the rest": 14}}, "ground_state": {"method": "r²SCAN+rVV10", "program": "our DFT code", "energy_above_hull_meV_per_atom": 50, "magnetic_order": "none"}, "notes_on_the_results": {"notes": ["Part of Tl 6p lies far down, among the s bands, which pull its lower mark down to −15.0 eV, and can pull its centre too, which comes out at −4.71 eV, so neither is given as a value.", "Part of In 5p lies far down, among the s bands, which pull its lower mark down to −15.0 eV, and can pull its centre too, which comes out at −4.62 eV, so neither is given as a value.", "The highest energy at which K 3p holds most of the states is −13.42 eV, and the next band begins 2.40 eV above that."]}, "run_times": {"this_property": ["Our DFT code, r²SCAN+rVV10 single point with density of states (8 atoms, 96 k-points, 768-point k-mesh for the density of states): 34 s on 16 vCPUs (Intel Xeon)."]}}